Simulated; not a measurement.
{"formula": "Ti5MoN6", "space_group": "C2/m", "property": "dilute substitutional solute", "of": {"solute": "Sc"}, "method": {"name": "r²SCAN supercell, relaxed in a fixed cell and corrected for its strain", "program": "dft", "known_error": "In pure non-magnetic metals, plain r²SCAN missed 22 measured heats of solution by 0.13 eV on average and up to 0.5, 32 changes of volume by 0.6 Å³ and up to 3.8, with transition metals' the worst, and 18 bindings with a vacancy by 0.07 eV and up to 0.2, and all three heats at saturation were 0.3 to 0.7 eV too high; no compound was checked."}, "notes": ["One atom of Sc took the place of one of Mo or Ti or N in a supercell of 96 atoms that repeats every 10.4 Å, and the atoms were relaxed in the fixed cell. Each of six unlike sites was calculated.", "An element's sites are numbered in the order in which the structure lists them."], "values": {"replaces": "Mo", "heat_of_solution_from_its_element_eV": -3.55, "chemical_potential_of_the_replaced_atom_for_that_heat_from_its_element_eV": 0.0, "heat_of_solution_at_saturation_eV": -0.26, "change_of_volume_Å3_per_solute_atom": 2.4}, "structure": {"cell": {"a": 5.202, "b": 9.015, "c": 5.184, "beta": 109.38}, "sites": [["Ti", "2a", 0, 0, 0], ["Ti", "4g", 0, 0.3382, 0], ["Ti", "4h", 0, 0.166, 0.5], ["Mo", "2d", 0, 0.5, 0.5], ["N", "4i", 0.2423, 0, 0.7541], ["N", "8j", 0.2438, 0.1721, 0.2453]], "relaxed_in": "r²SCAN", "starting_structure": "a calculated one from the Alexandria database"}, "ground_state": {"method": "r²SCAN", "program": "dft", "energy_above_hull_meV_per_atom": 34, "magnetic_order": "none"}, "notes_on_the_results": {"notes": ["Its heat of solution on Mo is −3.55 eV, counted from hcp Sc (space group P6_3/mmc, ferromagnetic in r²SCAN, unlike the real metal; the moments lower that metal by about 40 meV per Sc atom), so dissolving it gives off heat. By these energies the host lies above a mixture of other phases, and so can't grow in equilibrium. The conditions that those would set stand in for its growth, with a chemical potential, counted from the element at 0 K, of 0.00 eV for Mo. The heat would be −3.40 eV on Ti2, −3.35 eV on Ti3, −3.32 eV on Ti1, 8.17 eV on N2 and 8.28 eV on N1. At saturation the heat on Mo is −0.26 eV, with chemical potentials, counted from the elements at 0 K, of −3.29 eV for Sc and 0.00 eV for Mo, in equilibrium with elemental Mo, solid Mo₅N₆ (structure by analogy) and solid Sc₃MoN₄ from Alexandria. That heat depends on how stable solid Mo₅N₆ and solid Sc₃MoN₄ really are, for which only a predicted structure was used. With little or no cost even then, it may dissolve far beyond the dilute limit, or form a compound that isn't listed. The host lies 34 meV per atom above its competing phases of other formulas, and is taken as level with them for the chemical potentials, which is a convention: setting them by the host and some of those phases could move a heat by many times that much.", "With the Sc on Mo, relaxing moves the nearest atoms: 6 N by 0.01 Å inwards. The Sc stays on the site, and as nearest neighbours has 6 N at 2.17 Å. By the cell's stress and the host's bulk modulus, each atom of Sc would swell the crystal by 2.4 Å³, or 25% of a mean atom's volume. The Sc has next to no moment.", "On Ti2 the Sc would change the volume by +3.2 Å³, and has 6 N at 2.14 to 2.18 Å. On Ti3 it would change the volume by +3.2 Å³, and has 6 N at 2.16 Å. On Ti1 it would change the volume by +2.9 Å³, and has 6 N at 2.10 to 2.19 Å. On N2 it would change the volume by +16.0 Å³, ends 1.07 Å off the site, and has 5 N at 2.07 to 2.48 Å and 2 Ti at 2.19 Å.", "No site between the atoms was calculated. Each cell was relaxed again after the Sc had been pushed 0.3 Å off its place, so that no symmetry could hold it. That lowered the cell's energy by 0.05 eV for the lone Sc on Ti1, and the results above are for that form. A lower form may still have been missed. Zero-point motion and the entropy of vibrations are left out."]}, "run_times": {"this_property": ["Choice of a supercell: 2 s on 16 vCPUs (AMD EPYC).", "r²SCAN single point (12 atoms, 1,440 k-points): 25 s on 4 vCPUs (AMD EPYC).", "r²SCAN single point, 22 runs: from 23 s (12 atoms, 1,440 k-points) to 19 min (96 atoms, 180 k-points, spin-polarised) on 16 vCPUs, summing to 1.8 h.", "r²SCAN relaxation in a fixed cell, 20 runs (96 atoms, 3×3×3 k-mesh): from 62 s (5 steps) to 7.9 min (15 steps) on 16 vCPUs, summing to 58 min.", "Together these used 44 vCPU-hours.", "Its runs, timed or not, include those on the perfect crystal, but not any shared ones behind its elements' energies and its competing phases."]}}